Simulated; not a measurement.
{"formula": "Li2CaCdSb2", "space_group": "Pmc2_1", "property": "refractive index and optical absorption", "method": {"name": "r²SCAN by independent particles, moved to HSE06's gap, without excitons, local fields, phonons or spin–orbit coupling", "program": "dft", "known_error": "In our tests on 54 crystals with direct gaps over 1.2 eV, it missed the refractive index measured below the gap by 3% on average, while Abbe numbers were about a quarter too high, and absorption near the edge was often only half the measured."}, "notes": ["If p, d or f levels of Sb form a band edge, spin–orbit coupling mixes them, which can shrink the spread between polarisations.", "The remaining notes are on the crystal's structure and ground state.", "With spin–orbit coupling a gap in r²SCAN is usually too narrow, so it needn't be nearer the real one than the gap without."], "caution": "Some of these results are doubtful; see the notes after them.", "structure": {"cell": {"a": 4.541, "b": 8.485, "c": 7.688}, "sites": [["Li", "2a", 0, 0.1781, 0], ["Li", "2b", 0.5, 0.0757, 0.3239], ["Ca", "2a", 0, 0.4308, 0.3947], ["Cd", "2b", 0.5, 0.3026, 0.7316], ["Sb", "2a", 0, 0.1276, 0.626], ["Sb", "2b", 0.5, 0.3648, 0.1099]], "relaxed_in": "r²SCAN", "starting_structure": "a calculated one, made by putting other elements into a structure from the Materials Project or the Crystallography Open Database and relaxing it with the learned potential PET-OMat"}, "values": {"refractive_index_at_long_wavelengths": 3.3, "electronic_permittivity": 10.9, "refractive_index_at_589_nm": 4.14, "refractive_index_at_589_nm_by_polarisation": {"along a": 4.1, "along b": 4.31, "along c": 4.01}, "birefringence_at_long_wavelengths": 0.021, "birefringence_at_589_nm": 0.301, "abbe_number": null, "onset_of_direct_absorption_at_1_per_μm_eV": 1.35, "onset_above_band_gap_eV": 0.41, "onset_of_direct_absorption_at_10_per_μm_eV": 2.13, "direct_absorption_at_589_nm_per_μm": 9.3, "efficiency_of_an_ideal_solar_cell_0.5_μm_thick_by_direct_absorption_percent": 21.0}, "ground_state": {"method": "r²SCAN", "program": "dft", "energy_above_hull_meV_per_atom": 23, "magnetic_order": "none"}, "notes_on_the_results": {"notes": ["Every transition is moved up by 0.19 eV, which makes the least direct gap 1.17 eV, as in HSE06. The band gap in HSE06 is 0.94 eV, and without phonons nothing is absorbed between the two.", "The transition across r²SCAN's least direct gap, at Γ, is allowed: its Kane energy 2|p|²/m is 2.00 eV, as a mean over polarisations (0.99 along a, 0.00 along b and 5.0 along c). That is summed over the 2 transitions within about 0.03 eV of the lowest.", "Some polarisation reaches 1 per μm at 1.22 eV, and at 1.44 eV all of them do, a spread of 0.22 eV. By axis, it is first reached at 1.43 eV along a, 1.44 eV along b and 1.22 eV along c.", "Up to 8 eV, the mean ε₂, smoothed by 0.1 eV, has a peak of 21 at 3.3 eV.", "Light of 589 nm lies above the direct gap, so the index there is the real part of a complex one, which we haven't tested and which can change fast with the wavelength. The mean index rises by 0.6302 from 656 to 486 nm, for an Abbe number of 5.0, which doesn't count, since the crystal absorbs at or near those wavelengths.", "Sunlight (AM1.5G) offers 51.4 mA/cm² above the band gap of 0.94 eV, of which a film 500 nm thick on a mirror, with no reflection at its front, absorbs 35.4 by direct transitions. With only the radiative loss of a perfect absorber with that gap, a film's efficiency would be 21.0%.", "Spin–orbit coupling, which is left out, narrows the least direct gap by 0.21 eV, and may move the onsets by as much. The absorption at 589 nm could then be much stronger.", "The onsets share the error of HSE06's gap. In our tests on 27 semiconductors to which it gave under 1 eV, HSE06 missed the measured gap by 0.2 eV on average.", "The remaining notes are on the crystal's structure and ground state.", "Without spin–orbit coupling, a narrow gap in r²SCAN of a compound of Sb, Te, Hg or Tl can be too wide as well as too narrow."]}, "run_times": {"this_property": ["HSE06 single point with band energies (12 atoms, 54 k-points, bands at 6 k-points): 79 s on 16 vCPUs (Intel Xeon).", "r²SCAN single point with independent-particle optics (12 atoms, 108 k-points, 131 bands, k·p interpolation between the k-points): 2.8 min on 4 vCPUs (Intel Xeon).", "r²SCAN single point with independent-particle optics (12 atoms, 108 k-points, 1 k-point for the optics, 29 empty bands): 72 s on 4 vCPUs (Intel Xeon).", "Together these used 37 vCPU-minutes."]}}